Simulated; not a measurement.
{"formula": "Y4RhCu3", "space_group": "Pmm2", "property": "electric field gradients and quadrupole couplings", "method": {"name": "r²SCAN", "program": "dft", "known_error": "In our tests on 74 crystals, 83 quadrupole couplings of various elements lay typically 10% from the measured ones, and within 25% four times in five, though small ones can be far off."}, "notes": ["The gradients are for atoms at rest. Vzz is the tensor's principal value of largest size. A coupling is the size of eQVzz/h, for the isotope's tabulated quadrupole moment Q (Stone, IAEA, INDC(NDS)-0833, 2021). A site's number counts its element's sites in the structure's order."], "caution": "Some of these results are doubtful; see the notes after them.", "structure": {"cell": {"a": 3.781, "b": 4.399, "c": 10.318}, "sites": [["Y", "1a", 0, 0, 0], ["Y", "1b", 0, 0.5, 0.2843], ["Y", "1c", 0.5, 0, 0.5104], ["Y", "1d", 0.5, 0.5, 0.7823], ["Rh", "1a", 0, 0, 0.7245], ["Cu", "1b", 0, 0.5, 0.5699], ["Cu", "1c", 0.5, 0, 0.214], ["Cu", "1d", 0.5, 0.5, 0.0755]], "relaxed_in": "r²SCAN", "starting_structure": "a calculated one from the Alexandria database"}, "values": {"sites": {"Y1": {"Vzz_1e21_V_per_m2": -1.48, "asymmetry": 0.02}, "Y2": {"Vzz_1e21_V_per_m2": 2.52, "asymmetry": 0.63}, "Y3": {"Vzz_1e21_V_per_m2": -0.71, "asymmetry": 0.5}, "Y4": {"Vzz_1e21_V_per_m2": 4.26, "asymmetry": 0.16}, "Rh": {"Vzz_1e21_V_per_m2": -5.9, "asymmetry": 0.24}, "Cu1": {"Vzz_1e21_V_per_m2": -3.89, "asymmetry": 0.43, "Vzz_axis": "along b", "isotope": "63Cu", "quadrupole_coupling_size_MHz": 20.7, "highest_NQR_line_MHz": 10.7}, "Cu2": {"Vzz_1e21_V_per_m2": -4.53, "asymmetry": 0.55, "Vzz_axis": "along b", "isotope": "63Cu", "quadrupole_coupling_size_MHz": 24.1, "highest_NQR_line_MHz": 12.6}, "Cu3": {"Vzz_1e21_V_per_m2": -4.66, "asymmetry": 0.54, "Vzz_axis": "along b", "isotope": "63Cu", "quadrupole_coupling_size_MHz": 24.8, "highest_NQR_line_MHz": 13.0}}}, "ground_state": {"method": "r²SCAN", "program": "dft", "energy_above_hull_meV_per_atom": 3, "magnetic_order": "none"}, "notes_on_the_results": {"notes": ["By Löwdin's projections, Cu1's d orbitals hold 9.70 electrons, and dxy + dx²−y² − (dxz + dyz)/2 − dz² is 0.00, with z along the axis of Vzz; Cu2's d orbitals hold 9.70 electrons, and dxy + dx²−y² − (dxz + dyz)/2 − dz² is 0.00, with z along the axis of Vzz; Cu3's d orbitals hold 9.70 electrons, and dxy + dx²−y² − (dxz + dyz)/2 − dz² is 0.00, with z along the axis of Vzz. These counts move charge from anions to cations, so they compare only between sites with like neighbours, and to about 0.03 electron. A positive imbalance makes Vzz more positive, but uneven p orbitals, which aren't counted, often outweigh it.", "At Y1, Y2, Y3, Y4 and Rh, a coarser mesh of k-points may change the gradient by up to a quarter, or by 0.04 × 10²¹ V/m² where it is small."]}, "run_times": {"this_property": ["r²SCAN single point with electric field gradients, 2 runs (8 atoms): 31 s (1,120 k-points) and 48 s (2,340 k-points) on 16 vCPUs (AMD EPYC).", "r²SCAN single point (8 atoms, 528 k-points): 69 s on 4 vCPUs (AMD EPYC).", "Together these used 26 vCPU-minutes."]}}